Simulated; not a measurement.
{"formula": "KPbAlCl6", "space_group": "P312", "property": "effective masses", "method": {"name": "r²SCAN+rVV10 without spin–orbit coupling or phonons, as the bare bands' conductivity masses, averaged over each edge's carriers at 300 K", "program": "The DFT code and BoltzTraP2 26.3.1"}, "notes": ["A carrier's mass is the harmonic mean over directions.", "The distance to the next band is the least at one k-point, among the states within 0.1 eV of the edge.", "Spin–orbit coupling on its heavy atoms can change the masses markedly.", "Coordinates of k are in the reciprocal axes of the conventional cell.", "The remaining notes are on the crystal's structure and ground state.", "Without spin–orbit coupling, the gap in r²SCAN+rVV10 of a halide of Tl or Pb is typically about 10% too narrow.", "With spin–orbit coupling a gap in r²SCAN+rVV10 is usually too narrow, so it needn't be nearer the real one than the gap without."], "caution": "Some of these results are doubtful; see the notes after them.", "structure": {"cell": {"a": 6.918, "c": 6.272}, "sites": [["K", "1a", 0, 0, 0], ["Pb", "1d", "1/3", "2/3", 0.5], ["Al", "1f", "2/3", "1/3", 0.5], ["Cl", "6l", 0.3949, 0.0582, 0.7195]], "relaxed_in": "r²SCAN+rVV10", "starting_structure": "a calculated one from the Alexandria database"}, "values": {"electron_mass_mₑ": 1.4, "electron_masses_by_direction_mₑ": {"in the ab plane": 1.1, "along c": 2.9}, "electron_density_of_states_mass_mₑ": 1.5, "effective_density_of_conduction_states_at_300_K_per_cm3": 4.4e+19, "conduction_bottom_at": "A", "distance_to_the_next_conduction_band_eV": 1.08, "hole_mass_mₑ": 7.4, "hole_masses_by_direction_mₑ": {"in the ab plane": 7.0, "along c": 8.4}, "hole_density_of_states_mass_mₑ": 11, "effective_density_of_valence_states_at_300_K_per_cm3": 9.3e+20, "valence_top_at": "near k = (0.33, 0.33, 0.27)", "distance_to_the_next_valence_band_eV": 0.5}, "ground_state": {"method": "r²SCAN+rVV10", "program": "dft", "energy_above_hull_meV_per_atom": 91, "magnetic_order": "none"}, "notes_on_the_results": {"on_the_method": {"known_error": "We have no test on bands as narrow as its holes', whose masses depend strongly on the functional, and whose real carriers often hop as small polarons."}}, "run_times": {"this_property": ["r²SCAN+rVV10 single point with band energies, 3 runs (9 atoms, 4×4×4 k-mesh): from 7 s (bands at 1 k-point) to 33 s (bands at 37 k-points) on 4 vCPUs (Intel Xeon), summing to 48 s.", "r²SCAN+rVV10 single point with band energies, 3 runs (9 atoms, 4×4×4 k-mesh): from 11 s (bands at 170 k-points) to 22 s (bands at 320 k-points) on 16 vCPUs (Intel Xeon), summing to 53 s.", "BoltzTraP2, band interpolation and Boltzmann transport (9 atoms, 2 bands, 176 irreducible k-points): 4 s on 4 vCPUs (AMD EPYC).", "Together these used 18 vCPU-minutes."]}}